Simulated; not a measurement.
{"formula": "Nb3Se5Cl7", "space_group": "P2_1/m", "property": "relaxed structure and ground state", "method": {"name": "r²SCAN-L", "program": "VASP 6.6.1", "in_general": "The crystal is relaxed with density functional theory in VASP, a plane-wave PAW code, using r²SCAN-L, a meta-GGA functional that takes the density's Laplacian in place of the orbitals' kinetic energy, with spin. DFT starts from a learned potential's guess (PET-MAD or PET-OMat) where that lies near the starting structure, and from the starting structure too where the guess goes far. A few collinear magnetic orders are tried wherever a moment survives, and the relaxation keeps the starting symmetry unless such an order lowers it. All this is at 0 K, for perfectly ordered crystals, without zero-point energy, spin–orbit coupling, a Hubbard U or long-range dispersion forces. VASP gives the energies, forces and stresses, and our own optimiser moves the atoms and the cell, with the stress corrected for the finite cutoff. With moments it converges badly in VASP at these settings. In our tests on 16 small magnets a tenth of its runs failed, and only four crystals had a result after four or more hours on 16 CPUs. Four elements that it doesn't take here converged in it to energies that seem too low by over 0.1 eV per atom, and a compound could do the same.", "caveats": ["In our tests this functional took one or more elements, which it isn't run on, to energies that seem too low by over 0.1 eV per atom. A compound could do the same."]}, "values": {"volume_Å3_per_atom": 26.69, "density_g_per_cm3": 3.82, "formation_energy_eV_per_atom": -1.171, "band_gap_eV": 1.21, "least_direct_gap_eV": 1.23, "magnetic_order": "none"}, "structure": {"cell": {"a": 8.021, "b": 12.704, "c": 8.27, "beta": 108.16}, "sites": [["Nb", "2e", 0.099, 0.25, 0.0219], ["Nb", "4f", 0.4752, 0.1096, 0.4407], ["Se", "2e", 0.0738, 0.25, 0.7402], ["Se", "4f", 0.2208, 0.5305, 0.3777], ["Se", "4f", 0.3284, 0.0263, 0.6562], ["Cl", "2e", 0.2202, 0.25, 0.3761], ["Cl", "2e", 0.5584, 0.25, 0.6802], ["Cl", "2e", 0.66, 0.25, 0.3521], ["Cl", "4f", 0.0937, 0.6181, 0.9566], ["Cl", "4f", 0.3446, 0.117, 0.1047]], "relaxed_in": "r²SCAN-L", "starting_structure": "a measured one from the Crystallography Open Database", "before_relaxation": {"space_group": "P2_1/m", "cell": {"a": 7.599, "b": 12.675, "c": 8.051, "beta": 106.27}, "sites": [["Nb", "2e", 0.0939, 0.25, 0.0223], ["Nb", "4f", 0.4767, 0.11, 0.4392], ["Se", "2e", 0.0697, 0.25, 0.7369], ["Se", "4f", 0.213, 0.5303, 0.3756], ["Se", "4f", 0.315, 0.0265, 0.657], ["Cl", "2e", 0.2108, 0.25, 0.375], ["Cl", "2e", 0.5545, 0.25, 0.6819], ["Cl", "2e", 0.6762, 0.25, 0.3532], ["Cl", "4f", 0.1094, 0.6164, 0.9596], ["Cl", "4f", 0.354, 0.1182, 0.0983]]}}, "measured": ["Measured at an unlisted temperature: a = 7.599 Å, b = 12.675 Å, c = 8.051 Å and β = 106.27° (Rijnsdorp and Jellinek, Journal of Solid State Chemistry 28, 149, 1979; COD 1525157). The relaxed volume is 7.6% larger. In the measured cell, the relaxed fractional coordinates put every atom within 0.13 Å of its measured place."], "notes_on_the_results": {"notes": ["Relaxed Nb₃Se₅Cl₇: space group P2_1/m, 30 atoms in the primitive cell, 26.69 Å³ per atom, 3.82 g/cm³", "Neighbours: Nb1 has 1 Se at 2.28 Å and 5 Cl (2 at 2.32, 2 at 2.52 and 1 at 2.78 Å) [NbSeCl₅ octahedron, uneven bonds, angles 74 to 103°]. Nb2 has 4 Cl at 2.57 to 2.65 Å, 4 Se (1 at 2.62, 2 at 2.63 and 1 at 2.64 Å) and 1 Nb at 2.94 Å. Se1 has 1 Nb at 2.28 Å. Se2 and Se3 have 1 Se at 2.31 Å and 2 Nb at 2.62 to 2.64 Å. Cl1 has 3 Nb (2 at 2.64 and 1 at 2.78 Å). Cl2, Cl3 and Cl5 have 2 Nb at 2.52 to 2.65 Å (87 to 109° apart). Cl4 has 1 Nb at 2.32 Å.", "The strongest bonds, judged by their lengths, form chains, and the shortest contact between those is Se–Cl at 3.49 Å.", "Formation energy: −1.171 eV per atom, from bcc Nb (space group Im-3m), trigonal Se (space group P3_121) and Cl₂ molecules.", "Magnetism: no moments. No lower state came from starting with parallel or opposed spins.", "Band gap (r²SCAN-L): 1.21 eV, indirect, from the zone-boundary point k = (0.5, 0, 0) to the zone-boundary point k = (0, 0, 0.5). The least direct gap is 1.23 eV, at the zone-boundary point k = (0.5, 0, 0). Here k is in the reciprocal axes of the conventional cell."]}, "run_times": {"this_calculation": ["VASP, r²SCAN-L single point, 2 runs (30 atoms, 8 k-points, spin-polarised, light settings): 7.2 to 10 min each on 16 vCPUs.", "VASP, r²SCAN-L single point (30 atoms, 8 k-points, light settings): 11 min on 4 vCPUs (AMD EPYC).", "The learned potential PET-OMat, finite-difference Hessian to precondition DFT's relaxation, 2 runs (30 atoms): 10 to 18 s each on 4 vCPUs.", "VASP, r²SCAN-L relaxation (30 atoms, 8 k-points, 6 steps): 40 min on 16 vCPUs (Intel Xeon).", "VASP, r²SCAN-L relaxation (30 atoms, 32 k-points, 3 steps): 45 min on 32 vCPUs (AMD EPYC).", "VASP, r²SCAN-L single point with band energies (30 atoms, 12 k-points, bands at 156 k-points): 37 min on 16 vCPUs (Intel Xeon).", "Together these used 50 vCPU-hours."]}}